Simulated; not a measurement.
{"formula": "PrPdSn", "space_group": "P-62m", "property": "surface energy and work function", "of": {"face": "(1 1 -2 1)", "terminations": ["PdSn, with Pr at 0.49 Å beneath it as cut", "2 Pd, with 2 Pr at 0.25 Å beneath it as cut"]}, "method": {"name": "r²SCAN on a slab", "program": "our DFT code", "known_error": "In our r²SCAN tests, work functions were 0.2 eV too low on average and up to 0.7 (37 faces of 16 crystals), and five elements' mean surface energies within 21% of measurement; compounds' are untested."}, "notes": ["The surface stress is rough: in our test on one face of a metal, it went from 0.8 to 1.9 N/m with the mesh and the thickness.", "The cut breaks 12.0 Pr–Sn (3.32 to 3.45 Å), 9.3 Pr–Pd (3.11 to 3.16 Å), 6.7 Pd–Sn (2.82 to 2.93 Å) and 2.7 Sn–Sn (3.30 Å) bonds per nm², for the two new faces together.", "The slab's two sides differ, so its energy and stress are their means, and any pair of numbers is in the order of the terminations.", "The slab is bare and stoichiometric. A learned potential (PET-OMat) chose its cut and starting positions, from which r²SCAN relaxed it, with its middle held. A reconstruction may have been missed, and no other thickness was tried.", "The values leave out spin–orbit coupling.", "The remaining notes are on the crystal's structure and ground state.", "Pr is calculated as trivalent, with its 4f electrons held in the core, so their moment and levels are left out. Its PAW file is pslibrary's, regenerated with an added f projector that was set by agreement with VASP.", "The ground state's values with spin–orbit coupling are our DFT code's without it, plus the changes that VASP finds in r²SCAN, since our DFT code can't add it with our PAW files that hold 4f electrons in the core."], "structure": {"cell": {"a": 7.653, "c": 4.16}, "sites": [["Pr", "3f", 0.4125, 0, 0], ["Pd", "1a", 0, 0, 0], ["Pd", "2d", "1/3", "2/3", 0.5], ["Sn", "3g", 0.7507, 0, 0.5]], "relaxed_in": "r²SCAN", "starting_structure": "a calculated one from the Materials Project", "slab": {"atoms": 36, "thickness_A": 11.3, "surface_cell": {"a": 8.71, "b": 8.71, "gamma": 99.1}}}, "values": {"mean_surface_energy_J_per_m2": 1.02, "work_function_eV": [3.99, 3.34], "mean_tensile_surface_stress_averaged_over_directions_N_per_m": 1.4, "outer_atoms_move_out_from_slab_middle_A": [{"Pd": -0.21, "Sn": -0.05}, {"Pd": -0.24}]}, "ground_state": {"method": "r²SCAN", "program": "our DFT code", "energy_above_hull_meV_per_atom": 0, "magnetic_order_without_4f_moments": "none"}, "run_times": {"this_property": ["The learned potential PET-OMat, first guess at the structure, which DFT may not use (9 atoms): 8 s on 4 vCPUs (Intel Xeon).", "The learned potential PET-OMat, screening and relaxations of candidate slabs, 3 runs (at most 112 atoms): from 24 s (1 face) to 2.8 min (10 faces) on 16 vCPUs, summing to 3.7 min.", "Our DFT code, r²SCAN relaxation in a fixed cell, 4 runs (cell with vacuum): from 28 s (27 atoms, 25 k-points, 5 steps) to 1.7 min (36 atoms, 25 k-points, 6 steps) on 16 vCPUs (AMD EPYC), summing to 4.0 min.", "Our DFT code, r²SCAN single point, 5 runs: from 30 s (27 atoms, 64 k-points, cell with vacuum) to 84 s (36 atoms, 49 k-points, cell with vacuum) on 16 vCPUs (AMD EPYC), summing to 4.6 min.", "Our DFT code, r²SCAN single point, 3 runs (9 atoms): from 35 s (1,024 k-points) to 2.0 min (1,176 k-points) on 4 vCPUs (AMD EPYC), summing to 4.4 min.", "Together these used 3.6 vCPU-hours.", "These runs were for 4 cuts of its faces together."]}}